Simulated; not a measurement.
{"material": "amorphous Si₆₄Zr₂₀Ge₁₆ oxide", "family": "silicate glasses and oxynitrides", "design": {"base": "Si", "second": "Zr", "second_percent": 20, "third": "Ge", "third_percent": 16, "fourth": null, "fourth_percent": 0, "nitrogen": 0}, "nominal_atomic_percent": {"Ge": 5.33, "O": 66.67, "Si": 21.33, "Zr": 6.67}, "method": "One cell of this glass, which learned potentials quenched from the melt and DFT then relaxed. One cell's values scatter about the glass's. Springs kept the hot anions from pairing. So fast a quench leaves more disorder than a real glass has, and the composition may really crystallise or unmix. VASP then calculated the cells in r²SCAN+rVV10 at one k-point, without spin. A cell counts as relaxed if no force is over 0.15 eV/Å. A learned potential proposes how the ions follow a strain or a field, and directions in which it slides are pinned. That can leave one cell's modulus a fifth too high. The moduli are Voigt's averages, an upper bound. Neighbours are counted within 1.32 times the cation's usual distance to its three nearest anions, and their means are over the cations. The mean bond length averages each kind of bond's median. The formation energy is from the elements' crystals and molecules, whose runs had their own cutoff and k-meshes, with no correction. The electrons' responses are plain r²SCAN's. The spectrum is of independent electrons on a finer mesh, with the empty bands raised by HSE06's shift. Tauc's line is fitted where α is 30,000 to 200,000 per cm, and no gap is given where it ends well below the cells' lowest transitions. The index is at 633 nm, from ε∞ in a finite field, with that spectrum's dispersion.", "check_against_measurements": {"summary": "Against measurements on dense films and bulk glasses of oxides and oxynitrides, this method's mean error, and its root-mean-square error in a change, were: density 1% low and 5% (45 cases); Young's modulus 18% low and 21% (29 cases); index 1% high and 3% (34 cases); dielectric constant κ 3% low and 37% (76 cases); Tauc gap 13% low and 23% (31 cases, and 1 with no value). Over amorphous materials of all sorts, they were 1% high and 2% for 50 bond lengths, and 1% high and 13% for 53 coordination numbers. No formation energy or thermal conductivity was compared.", "properties": {"density": {"bar": "met", "least_change_taken_as_resolved": "12%"}, "Young's modulus": {"bar": "missed, with an error in a change of 21% (23% among films), against a bar of 11% and 64% for predicting no change", "least_change_taken_as_resolved": "26%"}, "refractive index": {"bar": "missed, with an error in a change of 4.1% among films, against a bar of 3.5% and 19% for predicting no change", "least_change_taken_as_resolved": "7%"}, "dielectric constant κ": {"bar": "missed, with an error in a change of 37% (45% among films), against a bar of 15% and 90% for predicting no change", "least_change_taken_as_resolved": "45%"}, "Tauc gap": {"bar": "missed, with an error in a change of 23%, against a bar of 9% and 39% for predicting no change", "least_change_taken_as_resolved": "26%"}, "mean bond length": {"bar": "missed, with an error in a change of 2.7% among films, against a bar of 2% and 22% for predicting no change", "least_change_taken_as_resolved": "4%"}, "mean coordination number": {"bar": "missed, with an error in a change of 13% (15% among films), against a bar of 10% and 69% for predicting no change", "least_change_taken_as_resolved": "17%"}}}, "atoms_in_the_cell": {"Ge": 6, "O": 66, "Si": 21, "Zr": 6}, "density_g_per_cm3": 3.1, "youngs_modulus_gpa": 68.687, "mean_coordination": 4.333, "mean_bond_length_angstrom": 1.747, "formation_energy_ev_per_atom": -2.85, "static_dielectric_constant": 6.295, "refractive_index": 1.629, "tauc_gap_ev": 6.037, "bulk_modulus_gpa": 44.368, "shear_modulus_gpa": 27.652, "electronic_dielectric_constant": 2.608, "hse06_gap_between_levels_at_gamma_ev": 5.618, "failures": [], "structure_from_the_learned_potential": {"cubic_cell_side_angstrom": 11.285, "positions_angstrom": {"Ge": [[0.212, 7.895, 9.063], [8.386, 7.036, 8.866], [8.617, 2.864, 10.787], [3.38, 8.822, 2.781], [7.254, 0.045, 10.819], [2.267, 1.51, 5.831]], "O": [[7.669, 5.828, 7.79], [8.39, 2.484, 1.236], [7.738, 3.756, 3.403], [4.523, 1.31, 2.455], [8.333, 11.263, 2.538], [3.305, 4.801, 8.625], [5.726, 4.882, 9.779], [1.039, 8.499, 7.653], [6.867, 4.971, 5.557], [6.168, 0.063, 0.874], [3.333, 0.621, 8.735], [8.816, 0.346, 5.039], [1.641, 1.993, 10.311], [0.783, 4.458, 10.889], [3.548, 5.171, 11.238], [7.977, 7.002, 3.946], [6.012, 8.143, 6.213], [2.565, 9.584, 9.733], [1.497, 6.704, 9.474], [7.372, 6.988, 10.273], [8.505, 8.714, 1.893], [9.998, 2.259, 3.376], [9.969, 1.583, 7.148], [3.387, 8.185, 6.862], [10.635, 10.091, 2.041], [3.718, 1.124, 4.913], [7.647, 2.395, 6.269], [10.326, 2.458, 10.736], [4.745, 10.182, 6.865], [4.144, 2.802, 10.052], [4.166, 10.001, 1.79], [0.885, 5.961, 2.032], [6.096, 7.985, 2.508], [8.751, 3.373, 8.675], [0.735, 5.814, 6.706], [6.511, 10.263, 9.629], [4.116, 8.939, 4.402], [7.523, 1.624, 10.113], [9.899, 4.538, 2.115], [5.369, 3.071, 4.305], [8.014, 4.539, 10.932], [9.651, 6.706, 6.057], [10.073, 6.868, 9.137], [0.86, 2.112, 5.002], [6.282, 0.578, 4.248], [0.925, 3.435, 2.751], [7.787, 0.021, 7.333], [7.464, 9.511, 4.223], [2.677, 2.846, 6.877], [9.977, 4.16, 6.526], [1.772, 0.024, 6.563], [0.921, 0.746, 2.81], [8.056, 8.363, 7.759], [2.02, 8.065, 0.523], [11.068, 5.235, 4.344], [5.19, 3.496, 7.368], [8.778, 10.622, 0.06], [0.175, 3.299, 8.565], [1.757, 9.458, 3.046], [5.96, 5.945, 0.888], [3.483, 5.38, 6.278], [3.768, 7.141, 2.268], [1.451, 10.631, 0.666], [3.715, 0.653, 0.056], [0.067, 9.073, 10.332], [5.566, 5.466, 3.36]], "Si": [[1.575, 9.355, 10.974], [7.696, 11.118, 3.998], [0.339, 2.102, 3.471], [8.597, 1.105, 6.439], [4.167, 4.395, 9.994], [4.613, 0.186, 1.286], [0.068, 4.837, 2.799], [6.402, 4.298, 4.103], [4.558, 8.804, 5.918], [3.7, 4.046, 7.14], [9.104, 10.194, 1.59], [10.099, 3.096, 7.751], [0.887, 10.552, 2.175], [10.688, 5.486, 5.877], [6.782, 5.565, 10.846], [7.55, 8.296, 3.113], [5.327, 6.593, 2.233], [0.439, 3.078, 10.173], [4.976, 1.529, 3.991], [8.999, 3.243, 2.511], [3.169, 1.487, 10.077]], "Zr": [[2.736, 10.187, 7.859], [1.802, 6.052, 0.276], [2.296, 6.555, 7.502], [7.1, 3.877, 7.411], [7.703, 6.901, 5.901], [6.654, 9.854, 7.753]]}}, "structure_relaxed_by_dft": {"cubic_cell_side_angstrom": 11.209, "positions_angstrom": {"Ge": [[0.229, 7.859, 9.089], [8.321, 7.039, 8.789], [8.604, 2.864, 10.651], [3.198, 8.647, 2.557], [7.162, 0.06, 10.689], [2.191, 1.5, 5.83]], "O": [[7.635, 5.8, 7.733], [8.326, 2.49, 1.176], [7.649, 3.696, 3.376], [4.465, 1.238, 2.462], [8.209, 11.185, 2.501], [3.311, 4.771, 8.594], [5.765, 4.825, 9.682], [1.027, 8.464, 7.664], [6.805, 4.918, 5.549], [6.13, 0.045, 0.859], [3.391, 0.581, 8.618], [8.771, 0.334, 4.994], [1.681, 1.959, 10.172], [0.923, 4.418, 10.884], [3.624, 5.105, 11.197], [7.947, 6.877, 3.874], [5.916, 8.059, 6.097], [2.58, 9.516, 9.687], [1.548, 6.698, 9.525], [7.295, 6.996, 10.194], [8.437, 8.643, 1.832], [9.912, 2.28, 3.344], [9.952, 1.583, 7.101], [3.344, 8.112, 6.81], [10.525, 10.103, 2.005], [3.629, 1.079, 4.918], [7.625, 2.397, 6.244], [10.321, 2.456, 10.683], [4.642, 10.113, 6.66], [4.195, 2.746, 9.963], [4.146, 9.864, 1.753], [0.842, 6.028, 2.01], [6.031, 7.88, 2.491], [8.732, 3.347, 8.643], [0.713, 5.789, 6.735], [6.376, 10.214, 9.507], [3.944, 8.692, 4.253], [7.449, 1.646, 10.001], [9.795, 4.565, 2.103], [5.31, 2.987, 4.328], [8.075, 4.571, 10.817], [9.582, 6.738, 6.052], [10.005, 6.858, 9.102], [0.816, 2.178, 5.005], [6.197, 0.486, 4.285], [0.91, 3.493, 2.739], [7.748, 0.024, 7.292], [7.451, 9.385, 4.196], [2.609, 2.824, 6.89], [9.894, 4.166, 6.477], [1.654, 0.023, 6.557], [0.923, 0.805, 2.832], [7.95, 8.344, 7.672], [2.185, 8.143, 0.706], [10.992, 5.285, 4.326], [5.144, 3.429, 7.309], [8.695, 10.562, 11.207], [0.208, 3.368, 8.521], [1.678, 9.431, 3.043], [6.003, 5.82, 0.914], [3.447, 5.344, 6.24], [3.712, 6.932, 2.161], [1.455, 10.652, 0.688], [3.705, 0.61, 0.03], [0.123, 8.96, 10.43], [5.483, 5.375, 3.374]], "Si": [[1.642, 9.352, 10.972], [7.632, 11.005, 3.981], [0.324, 2.159, 3.465], [8.569, 1.1, 6.397], [4.206, 4.337, 9.93], [4.576, 0.131, 1.276], [0.037, 4.886, 2.779], [6.332, 4.219, 4.114], [4.454, 8.695, 5.751], [3.666, 4.003, 7.098], [9.0, 10.143, 1.536], [10.072, 3.103, 7.695], [0.846, 10.549, 2.184], [10.603, 5.509, 5.859], [6.803, 5.538, 10.768], [7.506, 8.184, 3.057], [5.291, 6.472, 2.216], [0.507, 3.076, 10.115], [4.903, 1.452, 4.002], [8.91, 3.244, 2.467], [3.207, 1.443, 9.964]], "Zr": [[2.694, 10.09, 7.773], [1.91, 6.033, 0.345], [2.296, 6.502, 7.502], [7.044, 3.851, 7.408], [7.629, 6.864, 5.829], [6.527, 9.821, 7.624]]}}, "run_times": ["melt and quench on the learned potential PET-MAD-S 1.6 (with VASP's single points, to correct its pressure), 6 runs (99 to 102 atoms): 3,534 to 8,291 s each on 4 vCPUs (AMD EPYC, Intel Xeon).", "r²SCAN+rVV10 relaxation in VASP, 6 runs (99 to 102 atoms): 641 to 1,785 s each on 16 vCPUs (AMD EPYC).", "r²SCAN response to a field in VASP, 4 runs (99 to 102 atoms): 2,251 to 2,855 s each on 16 vCPUs (AMD EPYC, Intel Xeon).", "r²SCAN response to a field in VASP (again, by damped steps, as the Born charges had missed their sum rule), 2 runs (99 atoms): 3,187 to 4,908 s each on 16 vCPUs (AMD EPYC).", "r²SCAN+rVV10 force constants in VASP, 4 runs (99 to 102 atoms): 845 to 1,199 s each on 16 vCPUs (AMD EPYC, Intel Xeon).", "r²SCAN+rVV10 elastic constants in VASP, 6 runs (99 to 102 atoms): 1,444 to 4,788 s each on 16 vCPUs (AMD EPYC, Intel Xeon).", "HSE06 levels in VASP, 4 runs (99 to 102 atoms): 233 to 262 s each on 16 vCPUs (AMD EPYC).", "r²SCAN optical spectrum in VASP, 4 runs (99 to 102 atoms): 644 to 992 s each on 16 vCPUs (AMD EPYC)."]}